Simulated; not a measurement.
{"formula": "Na2SiO2(OH)2·4H2O", "space_group": "P-1", "property": "point defect", "of": {"defect": "Al on Si's site"}, "method": {"name": "HSE06 supercell at one k-point, with the atoms held where r²SCAN+rVV10 left them after a search in PBEsol, and corrected for its size", "program": "VASP 6.6.1, with our DFT code for the band gap and the permittivities, and pydefect 0.10.1 for the correction", "known_error": "Only two deep acceptors' levels were checked, which were 0.06 and 0.13 eV deeper than measured; it binds localised holes less deeply than our study in r²SCAN, by up to 2 eV in the widest gaps."}, "notes": ["Charges from +1 to −1 were calculated, in a supercell of 126 atoms whose images lie 9.5 Å apart. There, at one mean-value k-point, away from Γ, VASP relaxed twelve defect structures with PBEsol, and then, with r²SCAN+rVV10, the best at each charge that the defect held. A relaxation stops, often at its first step in the second functional, once it is predicted to gain under 4 meV more in the first or 8 meV in the second, and that gain is counted. One that runs out of steps may have up to 50 meV left. The size correction (after Kumagai and Oba) uses a static permittivity of 4.3 to 5.3 by axis.", "This Al has no valence electron left to give once the defect's charge is −1, so at +1 the further holes are on the host's atoms. Only the nearest neighbours are listed, so longer bonds may be left out.", "The remaining notes are on the crystal's structure and ground state.", "The gap in r²SCAN+rVV10 is typically 20 to 30% too narrow, by our tests."], "caution": "Some of these results are doubtful; see the notes after them.", "values": {"host_band_gap_eV": 6.41, "stable_charges": [1, 0, -1], "further_charges_may_be_stable": true, "transition_levels": [{"charges": "+1/0", "above_valence_band_eV": 1.23, "below_conduction_band_eV": 5.18}, {"charges": "0/-1", "above_valence_band_eV": 1.39, "below_conduction_band_eV": 5.02}]}, "structure": {"cell": {"a": 6.593, "b": 7.843, "c": 8.425, "alpha": 108.71, "beta": 98.05, "gamma": 105.1}, "sites": [["Na", "2i", 0.129, 0.3133, 0.1612], ["Na", "2i", 0.3168, 0.5429, 0.6502], ["H", "2i", 0.0062, 0.8437, 0.2143], ["H", "2i", 0.0703, 0.7697, 0.5797], ["H", "2i", 0.1395, 0.1671, 0.4131], ["H", "2i", 0.1533, 0.469, 0.8915], ["H", "2i", 0.2488, 0.1908, 0.8454], ["H", "2i", 0.2821, 0.9181, 0.4399], ["H", "2i", 0.2912, 0.6869, 0.9879], ["H", "2i", 0.3846, 0.6795, 0.4051], ["H", "2i", 0.422, 0.139, 0.0422], ["H", "2i", 0.4586, 0.68, 0.2385], ["Si", "2i", 0.4699, 0.0359, 0.2667], ["O", "2i", 0.0868, 0.2745, 0.4215], ["O", "2i", 0.1286, 0.2398, 0.8729], ["O", "2i", 0.1722, 0.5959, 0.8868], ["O", "2i", 0.2598, 0.9761, 0.3511], ["O", "2i", 0.3254, 0.8167, 0.5766], ["O", "2i", 0.3847, 0.1541, 0.1551], ["O", "2i", 0.4198, 0.5964, 0.3032], ["O", "2i", 0.4876, 0.1483, 0.857]], "relaxed_in": "r²SCAN+rVV10", "starting_structure": "a calculated one from the Materials Project"}, "ground_state": {"method": "r²SCAN+rVV10", "program": "our DFT code", "energy_above_hull_meV_per_atom": 3, "magnetic_order": "none"}, "notes_on_the_results": {"notes": ["VASP then ran HSE06 on three of the defect's structures and on the perfect cell, with the atoms held. Those are the states that were stable in r²SCAN or might become so, and the hybrid hasn't tested any other charge. The valence-band top is the perfect cell's highest level, moved by r²SCAN's step from its k-point to the true top, and the gap of 6.4 eV is HSE06's by our DFT code.", "As the Fermi level rises through the gap, the defect's charge goes from +1 to 0, then −1. (+1/0) lies 1.23 eV above the valence-band top and 5.18 eV below the conduction-band bottom. (0/−1) lies 1.39 eV above the valence-band top and 5.02 eV below the conduction-band bottom.", "Counting from the valence-band top, the study from r²SCAN+rVV10's energies, in the same gap, has (0/−1) at 2.41 eV. That study's energy at a charge of 0 isn't plain r²SCAN's, whose self-interaction tends to spread a carrier. The trapped hole's energy is taken from its orbital, as calculated in the same structure without that carrier.", "At a charge of −1, it has 4 O at 1.73 to 1.79 Å, where Si had 4 O at 1.61 to 1.67 Å. At a charge of 0, with one unpaired electron and 90% of the atoms' spin on two O, it has 4 O at 1.73 to 1.80 Å, where Si had 4 O at 1.61 to 1.67 Å. At a charge of +1, it has 4 O at 1.70 to 1.80 Å, where Si had 4 O at 1.61 to 1.67 Å, and lies 0.4 Å off the site, and one O atom has moved 1.0 Å off its site, and two O have formed a bond of 1.55 Å.", "At a charge of +1, HSE06 leaves a force of 0.7 eV/Å, net of any in the perfect cell, on an atom, so that state might gain up to some tenths of an eV by relaxing. With self-interaction taken out, the study in r²SCAN traps a hole 2.41 eV from the valence-band top, at a charge of 0. Methods can differ by half an eV or more on such a carrier, even on one structure.", "At a charge of +1 at least one starting structure didn't settle, or rearranged the whole cell, and is left out.", "No starting structure put a second hole into the first one's distortion, so a state with two may lie lower than any here, which would deepen its level or add one.", "The charge 0 is stable by only 0.08 eV, which is within this method's error, so it may not be stable at all. In the study in r²SCAN, the last hole at a charge of +1 is bound hardly more deeply, if at all, than one that traps itself in the perfect crystal, which gains 1.41 eV with its self-interaction avoided. So it may belong or pass to the host, and that charge may not be stable. HSE06 often makes so wide a gap too narrow, by a few tenths of an eV or, in the widest, by over 2 eV, so levels may lie further from one edge or both than is given, and one just inside the true gap may be missed."]}, "run_times": {"this_property": ["Our DFT code, r²SCAN single point, 2 runs (42 atoms): 7 s (36 k-points) and 17 s (120 k-points) on 16 vCPUs (AMD EPYC).", "Our DFT code, r²SCAN single point with band energies, 2 runs (42 atoms, 36 k-points): 11 s (bands at 30 k-points) and 21 s (bands at 145 k-points) on 16 vCPUs (AMD EPYC).", "Our DFT code, HSE06 single point with band energies (42 atoms, 18 k-points, bands at 1 k-point): 1.7 min on 16 vCPUs (AMD EPYC).", "Our DFT code, r²SCAN single point with band energies (42 atoms, 60 k-points, bands at 4 k-points): 26 s on 16 vCPUs (AMD EPYC).", "Our DFT code, r²SCAN DFPT Γ-point phonons, permittivity and Born charges with their ground state (42 atoms, 36 k-points, further k-points of its own for the field's response): 87 s on 16 vCPUs (AMD EPYC).", "pydefect, finite-size charge corrections, 25 runs: 2 to 4 s each on 4 vCPUs, summing to 70 s.", "Its runs, timed or not, include those on the perfect crystal, and the semilocal search for the defect's structures."]}}